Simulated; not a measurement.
{"formula": "NiCu5Zn6", "space_group": "Immm", "property": "optical response and colour of a metal", "method": {"name": "r²SCAN", "program": "dft", "known_error": "In our tests on 21 metals, its reflectance near 633 nm missed the measured one by 4 percentage points in the median, but by 19 to 28 in copper, TiN and AuAl₂, and in an earlier test by 38 in VN."}, "notes": ["The spectrum is that of independent particles, without local fields or spin–orbit coupling. The free electrons' damping isn't calculated, but taken as 0.1 eV. The transitions between bands are smeared by 0.1 eV, and their lifetimes, which would smooth peaks and dips, are left out.", "A reflectance is a flat surface's at normal incidence, and the colour is that of its mirror reflection in daylight. They and ε are means over polarisations. The film is free-standing and has that mean ε, and the sunlight is AM1.5G. The sphere is far smaller than the wavelength, and a value for a range is a mean over photon energy. The dip is the lowest clear local minimum from 390 to 750 nm, and its place is only rough.", "r²SCAN puts the filled d bands of Cu too high, so any transitions from them begin too low, in a true metal by some tenths of an eV.", "The lowest plasmon is taken as the first energy at which ε₁ rises through zero with an ε₂ under 2, or under 5 if that zero is sharp. The strongest peak of energy loss can lie far higher. Over 8 eV ε₁ often grazes zero, so the plasmon can be many eV wide, and another zero could have counted. Its energy hasn't been tested against measurement."], "values": {"unscreened_plasma_energy_of_free_electrons_eV": 8.05, "least_unscreened_plasma_energy_over_polarisations_eV": 7.52, "polarisation_of_plasmon_and_onset": "none, as they are those of the mean ε", "lowest_plasmon_eV": 13.51, "interband_onset_eV": null, "reflectance_percent": {"450 nm": 33, "550 nm": 73, "633 nm": 80, "650 nm": 81}, "permittivity_at_633_nm": {"ε1": -14, "ε2": 7.1}, "dip_in_reflectance": {"wavelength_nm": 440, "reflectance_percent": 31}, "interband_ε2": {"0.5 eV": 60, "0.75 eV": 17, "1 eV": 8.7, "1.25 eV": 6.3, "1.5 eV": 5.5, "2 eV": 6.2, "3 eV": 9.6, "5 eV": 6.8}, "plasmonic_quality_−ε1/ε2_at_633_nm": 1.9, "colour_CIELAB": {"L*": 88, "a*": -6, "b*": 32, "C*": 32}, "sunlight_absorbed_by_an_opaque_piece_percent": 21, "daylight_through_a_10_nm_film_percent": 46, "width_of_hyperbolic_range_eV": 0.0, "absorption_of_a_small_sphere_in_water_um2_per_um3": {"400 to 700 nm": 28, "700 to 1350 nm": 1.5}, "mean_interband_ε2_from_800_to_2500_nm": 14}, "structure": {"cell": {"a": 4.13, "b": 5.756, "c": 12.41}, "sites": [["Ni", "2a", 0, 0, 0], ["Cu", "2d", 0.5, 0, 0.5], ["Cu", "4i", 0, 0, 0.3331], ["Cu", "4j", 0.5, 0, 0.169], ["Zn", "4h", 0, 0.2563, 0.5], ["Zn", "8l", 0, 0.2469, 0.1641]], "relaxed_in": "r²SCAN", "starting_structure": "a calculated one from the Alexandria database"}, "ground_state": {"method": "r²SCAN", "program": "dft", "energy_above_hull_meV_per_atom": 5, "magnetic_order": "none"}, "notes_on_the_results": {"notes": ["The free electrons' plasma energy is 8.05 eV (8.3 along a, 8.3 along b and 7.5 along c). The mean ε₁ first rises through zero at 2.76 eV, but with an ε₂ of 5.3 that is too damped to count as a plasmon. The lowest zero that is sharp, or has little loss, is the plasmon at 13.51 eV. By axis, the lowest plasmons are: none under 8 eV (a zero at 2.75 eV is too damped) along a, 2.79 eV along b and none under 8 eV (a zero at 2.74 eV is too damped) along c.", "Up to 8 eV, the mean ε₂ of the transitions between bands has a local peak of 11 at 3.3 eV. It is already over 1 at 0.3 eV, the lowest energy that is looked at, so no onset is given. A clear window, in which it stays under 1 just above the plasmon, is looked for only where the plasmon lies under 5 eV.", "At 633 nm, depending on the polarisation, it reflects 79% along a, 77% along b and 82% along c, a contrast of 5 points.", "Between 0.5 and 5 eV, a small sphere of it in water absorbs with its most prominent peak at 2.60 eV, where its cross-section for each volume is 63 μm² per μm³ and ε is −3.1 + 4.1i for the polarisation that absorbs most. By 5 eV that cross-section has risen further, to 78. The sphere's plasmon needs ε₁ near −3.5 and a small ε₂.", "From 3.14 eV to 3.25 eV, ε₁ is negative for one polarisation and positive for another. But to count as hyperbolic it has to be larger in size than ε₂ in both, and no such range is 0.05 eV wide. Within that stretch it comes nearest at 3.19 eV, where ε is −0.14 + 12i along a, 0.72 + 11i along b and −0.73 + 12i along c."]}, "run_times": {"this_property": ["r²SCAN single point with independent-particle optics (12 atoms, 432 k-points, 148 bands, k·p interpolation between the k-points): 3.4 min on 4 vCPUs (AMD EPYC)."]}}